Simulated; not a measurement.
{"formula": "MgTi4(PO4)6", "space_group": "R-3", "property": "Seebeck coefficient against doping and temperature", "of": {"carriers": "holes"}, "method": {"name": "Boltzmann equation at a constant relaxation time, on HSE06's bands with spin–orbit coupling, as our own script fitted them to its levels and r²SCAN's", "program": "The DFT code and BoltzTraP2 26.3.1", "known_error": "In our only tests with gaps over 1 eV in r²SCAN, on three oxides and TiCoSb, whose gaps reach 2.2 eV, it fell short of all 14 measured coefficients, typically by a third."}, "notes": ["BoltzTraP2 interpolated the bands from 47 k-points that symmetry leaves distinct, and misses further points near the edges by about 1 meV.", "Each mass is that of one parabolic band with as many holes and the same conductivity or Seebeck coefficient.", "While one sign of carrier conducts, the coefficient depends on how the relaxation time changes with energy, and not on its length. The second set of values has scattering in proportion to the density of states, which in doped crystals missed measurements by more, nearly always falling short, and sometimes had the wrong sign.", "The highest power factor is sought among the dopings of 10¹⁷ to 10²¹ per cm³ that give the coefficient the carriers' own sign, and leave the Fermi level within 0.5 eV of the gap.", "Doping only moves the Fermi level in the static crystal's bands, which is crude at 10²¹ per cm³. Phonon drag and polarons are left out, and whether the crystal can be so doped or so heated isn't calculated.", "The remaining notes are on the crystal's structure and ground state.", "In a wide-gap oxide of Ti, V, Nb, Ta, Mo or W, the gap in r²SCAN is typically 0 to 15% below the measured edge of absorption, by our tests."], "caution": "Some of these results are doubtful; see the notes after them.", "structure": {"cell": {"a": 8.577, "c": 20.561}, "sites": [["Mg", "3a", 0, 0, 0], ["Ti", "6c", 0, 0, 0.146], ["Ti", "6c", 0, 0, 0.3687], ["P", "18f", 0.008, 0.2925, 0.7461], ["O", "18f", 0.0124, 0.1922, 0.8081], ["O", "18f", 0.0091, 0.1904, 0.6865], ["O", "18f", 0.0218, 0.1964, 0.4191], ["O", "18f", 0.0276, 0.8433, 0.9241]], "relaxed_in": "r²SCAN", "starting_structure": "a calculated one from the Materials Project"}, "values": {"net_doping_per_cm3": [1e+18, 1e+19, 1e+20, 1e+21], "seebeck_coefficient_microvolt_per_K": {"300 K": [617, 419, 225, 48], "600 K": [682, 484, 286, 94], "900 K": [725, 526, 329, 135]}, "seebeck_coefficient_with_scattering_by_density_of_states_microvolt_per_K": {"300 K": [576, 379, 192, 24], "600 K": [650, 452, 255, 59], "900 K": [693, 494, 296, 98]}, "seebeck_coefficient_by_axis_microvolt_per_K": {"a": {"300 K": [619, 421, 226, 48], "600 K": [682, 484, 286, 92], "900 K": [723, 525, 327, 132]}, "c": {"300 K": [566, 368, 173, 54], "600 K": [679, 481, 289, 164], "900 K": [784, 586, 392, 228]}}, "conductivity_over_relaxation_time_1e18_per_ohm_m_s": {"300 K": [0.013, 0.13, 1.3, 10], "600 K": [0.01, 0.1, 1.0, 7.4], "900 K": [0.0067, 0.067, 0.65, 5.0]}, "conductivity_over_relaxation_time_by_axis_1e18_per_ohm_m_s": {"a": {"300 K": [0.019, 0.19, 1.9, 15], "600 K": [0.015, 0.15, 1.5, 11], "900 K": [0.0097, 0.097, 0.95, 7.3]}, "c": {"300 K": [0.0014, 0.014, 0.12, 0.49], "600 K": [0.00079, 0.0079, 0.075, 0.53], "900 K": [0.00059, 0.0059, 0.058, 0.51]}}, "fermi_level_below_the_valence_band_top_eV": {"300 K": [-0.12, -0.06, 0.0, 0.13], "600 K": [-0.3, -0.19, -0.06, 0.09], "900 K": [-0.52, -0.34, -0.16, 0.04]}, "conductivity_mass_in_electron_masses": {"300 K": [2.1, 2.1, 2.2, 2.7], "600 K": [2.7, 2.8, 2.8, 3.8], "900 K": [4.2, 4.2, 4.3, 5.6]}, "seebeck_mass_in_electron_masses": {"300 K": [2.6, 2.6, 2.6, 1.6], "600 K": [2.2, 2.1, 2.1, 1.7], "900 K": [2.0, 2.0, 2.0, 1.8]}, "highest_power_factor_over_relaxation_time_1e10_W_per_m_K2_s": {"300 K": 7.3, "600 K": 10, "900 K": 11}, "doping_at_that_power_factor_per_cm3": {"300 K": 2e+20, "600 K": 3e+20, "900 K": 5e+20}, "seebeck_coefficient_at_that_power_factor_microvolt_per_K": {"300 K": 166, "600 K": 184, "900 K": 195}, "gap_of_these_bands_eV": 4.35}, "ground_state": {"method": "r²SCAN", "program": "dft", "energy_above_hull_meV_per_atom": 0, "magnetic_order": "none"}, "notes_on_the_results": {"notes": ["The bands are r²SCAN's, corrected by a fit to HSE06's own levels at 34 k-points. Near the edges the fit misses a point that is left out of it by about 2 meV, on average.", "The bands have a gap of 4.35 eV, against a gap of 3.02 eV in r²SCAN with spin–orbit coupling.", "Within 0.3 eV of their top, the valence bands have maxima at Γ (one valley) and at the zone-boundary point k = (0, 0, 1.5) (one valley, 0.23 eV lower). Here k is in the reciprocal axes of the conventional cell. Valleys with a barrier of under 15 meV between them count as one.", "The values without an axis are for grains of all orientations side by side. It can conduct under 5% as well along c as it does at best, so the coefficient there is of little use."]}, "run_times": {"this_property": ["r²SCAN+SOC single point with band energies, 3 runs (35 atoms, 3×3×3 k-mesh): from 17 s (bands at 4 k-points) to 1.8 min (bands at 53 k-points) on 16 vCPUs (Intel Xeon), summing to 2.7 min.", "Gaussian-process model of a hybrid's correction to the bands, 3 runs: 1 to 2 s each on 4 vCPUs (AMD EPYC), summing to 4 s.", "HSE06+SOC single point with band energies, 4 runs (35 atoms, 2×2×2 k-mesh, light settings): from 2.5 min (bands at 6 k-points) to 5.5 min (bands at 9 k-points) on 32 vCPUs (Intel Xeon), summing to 15 min.", "BoltzTraP2, band interpolation and Boltzmann transport (35 atoms, 25 bands, 47 irreducible k-points): 6 s on 4 vCPUs (AMD EPYC).", "BoltzTraP2, band interpolation and search for valleys (35 atoms, 25 bands, 47 irreducible k-points): 2 s on 4 vCPUs (AMD EPYC).", "Together these used 8.6 vCPU-hours."]}}